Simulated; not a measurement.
{"formula": "Ag2HgSiTe4", "space_group": "I-42m", "property": "Seebeck coefficient against doping and temperature", "of": {"carriers": "holes"}, "method": {"name": "Boltzmann equation at a constant relaxation time, on HSE06's bands with spin–orbit coupling, as our own script fitted them to its levels and r²SCAN's", "program": "The DFT code and BoltzTraP2 26.3.1", "known_error": "In our tests on five undoped semimetals at 300 K, it had the wrong sign in two, and missed the measured coefficients by 8 to 79 μV/K, while it gave another, Fe₂VAl, a false gap of about 1 eV. In later tests with the DFT code on ScAs and WSi₂, whose bands overlap by over 1 eV, it had the right signs, and missed their small coefficients by up to 7 μV/K. In our tests on 16 doped crystals with gaps under 1 eV in r²SCAN, it missed 66 measured coefficients by 20 μV/K in the median, and nine in ten by under 70."}, "notes": ["BoltzTraP2 interpolated the bands from 156 k-points that symmetry leaves distinct, and misses further points near the edges by about 2 meV.", "Each mass is that of one parabolic band with as many holes and the same conductivity or Seebeck coefficient. Those are of the holes alone, and count the undoped crystal's own among them.", "The values without an axis are for grains of all orientations side by side.", "While one sign of carrier conducts, the coefficient depends on how the relaxation time changes with energy, and not on its length. The second set of values has scattering in proportion to the density of states, which in doped crystals missed measurements by more, nearly always falling short, and sometimes had the wrong sign.", "Doping only moves the Fermi level in the static crystal's bands, which is crude at 10²¹ per cm³. Phonon drag and polarons are left out, and whether the crystal can be so doped or so heated isn't calculated.", "The remaining notes are on the crystal's structure and ground state.", "r²SCAN+rVV10 puts Cu's and Ag's filled d levels too high, so such a compound's gap is typically 0.6 to 1.1 eV too narrow, and can close.", "With spin–orbit coupling a gap in r²SCAN+rVV10 is usually too narrow, so it needn't be nearer the real one than the gap without."], "caution": "Some of these results are doubtful; see the notes after them.", "structure": {"cell": {"a": 6.278, "c": 12.58}, "sites": [["Ag", "4d", 0, 0.5, 0.25], ["Hg", "2a", 0, 0, 0], ["Si", "2b", 0, 0, 0.5], ["Te", "8i", 0.2271, 0.2271, 0.378]], "relaxed_in": "r²SCAN+rVV10", "starting_structure": "a calculated one, made by putting other elements into a structure from the Materials Project or the Crystallography Open Database and relaxing it with the learned potential PET-OMat"}, "values": {"net_doping_per_cm3": [1e+18, 1e+19, 1e+20, 1e+21], "seebeck_coefficient_microvolt_per_K": {"300 K": [400, 228, 97, 43], "600 K": [504, 344, 174, 79], "900 K": [-43, 383, 236, 107]}, "seebeck_coefficient_with_scattering_by_density_of_states_microvolt_per_K": {"300 K": [270, 112, 50, -16], "600 K": [123, 227, 95, -3], "900 K": [-287, 47, 133, 16]}, "seebeck_coefficient_by_axis_microvolt_per_K": {"a": {"300 K": [389, 222, 98, 48], "600 K": [498, 343, 176, 85], "900 K": [-85, 380, 240, 113]}, "c": {"300 K": [422, 239, 96, 31], "600 K": [514, 346, 171, 65], "900 K": [60, 389, 228, 95]}}, "conductivity_over_relaxation_time_1e18_per_ohm_m_s": {"300 K": [0.063, 0.57, 5.1, 39], "600 K": [0.054, 0.52, 4.8, 37], "900 K": [0.18, 0.48, 4.4, 35]}, "conductivity_over_relaxation_time_by_axis_1e18_per_ohm_m_s": {"a": {"300 K": [0.064, 0.56, 4.9, 39], "600 K": [0.053, 0.5, 4.7, 38], "900 K": [0.19, 0.48, 4.3, 36]}, "c": {"300 K": [0.06, 0.6, 5.5, 39], "600 K": [0.057, 0.55, 5.2, 36], "900 K": [0.15, 0.5, 4.6, 33]}}, "undoped_seebeck_coefficient_microvolt_per_K": {"300 K": -579, "600 K": -303, "900 K": -220}, "undoped_seebeck_coefficient_with_scattering_by_density_of_states_microvolt_per_K": {"300 K": -805, "600 K": -404, "900 K": -270}, "undoped_seebeck_coefficient_by_axis_microvolt_per_K": {"a": {"300 K": -592, "600 K": -329, "900 K": -252}, "c": {"300 K": -549, "600 K": -239, "900 K": -133}}, "undoped_conductivity_over_relaxation_time_1e18_per_ohm_m_s": {"300 K": 6.9e-05, "600 K": 0.023, "900 K": 0.22}, "undoped_conductivity_over_relaxation_time_by_axis_1e18_per_ohm_m_s": {"a": {"300 K": 7.3e-05, "600 K": 0.024, "900 K": 0.24}, "c": {"300 K": 6.1e-05, "600 K": 0.019, "900 K": 0.17}}, "undoped_carriers_of_each_sign_per_cm3": {"300 K": 170000000000000.0, "600 K": 7.6e+16, "900 K": 9.6e+17}, "fermi_level_below_the_valence_band_top_eV": {"300 K": [-0.05, 0.02, 0.13, 0.39], "600 K": [-0.17, -0.05, 0.1, 0.37], "900 K": [-0.29, -0.14, 0.05, 0.34]}, "conductivity_mass_in_electron_masses": {"300 K": [0.45, 0.49, 0.55, 0.72], "600 K": [0.54, 0.55, 0.58, 0.75], "900 K": [0.6, 0.61, 0.64, 0.81]}, "seebeck_mass_in_electron_masses": {"300 K": [0.48, 0.57, 0.75, 1.4], "600 K": [0.71, 0.72, 0.82, 1.4], "900 K": [0.86, 0.87, 0.94, 1.3]}, "highest_power_factor_over_relaxation_time_1e10_W_per_m_K2_s": {"300 K": 7.1, "600 K": 23, "900 K": 40}, "doping_at_that_power_factor_per_cm3": {"300 K": 1e+21, "600 K": 1e+21, "900 K": 1e+21}, "seebeck_coefficient_at_that_power_factor_microvolt_per_K": {"300 K": 43, "600 K": 79, "900 K": 109}, "with_a_coefficient_of_at_least_100_microvolt_per_K": {"highest_power_factor_over_relaxation_time_1e10_W_per_m_K2_s": {"300 K": 4.8, "600 K": 19}, "doping_at_that_power_factor_per_cm3": {"300 K": 9e+19, "600 K": 4e+20}, "seebeck_coefficient_at_that_power_factor_microvolt_per_K": {"300 K": 101, "600 K": 101}}, "gap_of_these_bands_eV": 0.48}, "ground_state": {"method": "r²SCAN+rVV10", "program": "dft", "energy_above_hull_meV_per_atom": 15, "magnetic_order": "none"}, "notes_on_the_results": {"notes": ["The bands are r²SCAN's, corrected by a fit to HSE06's own levels at 35 k-points. Near the edges the fit misses a point that is left out of it by about 4 meV, on average.", "The bands have a gap of 0.48 eV, against a gap of 0.07 eV in r²SCAN with spin–orbit coupling. HSE06 was made self-consistent on a thin k-mesh, which can widen a narrow gap by about 0.05 eV.", "Within 0.3 eV of their top, the valence bands have maxima at Γ (one valley) and at Γ (one valley, with one spin, 0.08 eV lower). Where the coupling parts the spins, a valley that is named for a point may lie beside it.", "The undoped crystal's own electrons and holes change the coefficient by 10 μV/K or more up to 10¹⁸ per cm³ at 600 K and up to 10¹⁹ at 900 K, and the second set's often at heavier doping and lower temperature too. Those values, of which some even have their sign reversed, hang on the gap, and on giving electrons and holes the same relaxation time.", "The undoped values hang on the gap, and the coefficient above all on the assumption that electrons and holes have the same relaxation time. At 300 and 600 K they hold only for a perfect crystal, since a real one's defects can outnumber so few carriers.", "The highest power factor is sought among the dopings of 10¹⁷ to 10²¹ per cm³ that give the coefficient the carriers' own sign, and leave the Fermi level within 0.5 eV of the gap. At 300 and 600 K it is still rising at one of those limits. At 300 and 600 K its coefficient is under 100 μV/K in size, so the carriers' own conduction of heat would leave a poor thermoelectric."]}, "run_times": {"this_property": ["r²SCAN single point, 2 runs (8 atoms): 6 s (36 k-points) and 6 s (147 k-points) on 4 vCPUs (AMD EPYC 9R45).", "r²SCAN single point with band energies (8 atoms, 5×5×5 k-mesh, bands at 61 k-points): 7 s on 16 vCPUs (AMD EPYC).", "r²SCAN single point with band energies, 3 runs (8 atoms, 5×5×5 k-mesh): from 10 s (bands at 10 k-points) to 24 s (bands at 14 k-points) on 4 vCPUs, summing to 44 s.", "r²SCAN+SOC single point with band energies, 5 runs (8 atoms, 75 k-points): from 13 s (bands at 9 k-points) to 44 s (bands at 75 k-points) on 16 vCPUs (AMD EPYC), summing to 2.2 min.", "r²SCAN+SOC single point with band energies (8 atoms, 75 k-points, bands at 5 k-points): 37 s on 4 vCPUs (AMD EPYC).", "Gaussian-process model of a hybrid's correction to the bands, 3 runs: 1 s each on 4 vCPUs (Intel Xeon), summing to 3 s.", "HSE06+SOC single point with band energies, 2 runs (8 atoms, 16 k-points, light settings): 4.3 min (bands at 12 k-points) and 4.7 min (bands at 18 k-points) on 16 vCPUs (AMD EPYC).", "BoltzTraP2, band interpolation and Boltzmann transport (8 atoms, 10 bands, 156 irreducible k-points): 6 s on 4 vCPUs (Intel Xeon).", "BoltzTraP2, band interpolation and search for valleys (8 atoms, 10 bands, 156 irreducible k-points): 7 s on 4 vCPUs (Intel Xeon).", "Together these used 3.1 vCPU-hours."]}}